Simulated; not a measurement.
{"formula": "Bi3InTe6", "space_group": "R3m", "property": "second-order optical susceptibility", "method": {"name": "r²SCAN perturbation theory to third order, for the electrons at low frequency with the ions held, on the structure from r²SCAN+rVV10", "program": "The DFT code, with our own scripts for the figures over directions", "known_error": "The error of these figures isn't known, since our tests against measurement counted no such run."}, "notes": ["The response has local fields but no excitons, and keeps r²SCAN's own gap, which is about 0.6 eV on its k-mesh, though a mesh can miss the band edges.", "Where a cation has a lone pair, as Pb, Bi and Sn can, r²SCAN can greatly overstate the polar distortion, as it did in PbTiO₃ and Sn₂P₂S₆.", "The remaining notes are on the crystal's structure and ground state.", "Without spin–orbit coupling, the gap in r²SCAN+rVV10 of a compound of Pb, Bi or Po can be far wider than the real one, as it is in PbTe and Bi₂Te₃.", "With spin–orbit coupling a gap in r²SCAN+rVV10 is usually too narrow, so it needn't be nearer the real one than the gap without."], "caution": "Some of these results are doubtful; see the notes after them.", "values": {"powder_d_pm_per_V": null, "largest_d_with_pump_and_harmonic_polarised_alike_pm_per_V": null}, "structure": {"cell": {"a": 4.355, "c": 62.169}, "sites": [["Bi", "3a", 0, 0, 0], ["Bi", "3a", 0, 0, 0.1032], ["Bi", "3a", 0, 0, 0.5028], ["In", "3a", 0, 0, 0.6027], ["Te", "3a", 0, 0, 0.1972], ["Te", "3a", 0, 0, 0.3001], ["Te", "3a", 0, 0, 0.4086], ["Te", "3a", 0, 0, 0.6944], ["Te", "3a", 0, 0, 0.8028], ["Te", "3a", 0, 0, 0.9127]], "relaxed_in": "r²SCAN+rVV10", "starting_structure": "a calculated one, made by putting other elements into a structure from the Materials Project or the Crystallography Open Database and relaxing it with the learned potential PET-OMat"}, "ground_state": {"method": "r²SCAN+rVV10", "program": "dft", "energy_above_hull_meV_per_atom": 11, "magnetic_order": "none"}, "notes_on_the_results": {"notes": ["This run failed a check, so its figures are only in these notes, as calculated, and aren't given as values. In r²SCAN+rVV10 the gap is only 0.27 eV, under our limit of 0.3 eV, below which a response of third order may be far off.", "d = χ⁽²⁾/2 in pm/V, with x along a and z along c: d₃₁ = +143, d₂₂ = −100, d₃₃ = −9.18, and symmetry gives the rest.", "Kurtz and Perry's root mean square over orientations, as for a powder, is 155 pm/V. With the pump and its harmonic polarised alike, d reaches 225 pm/V, at θ = 61° from z and φ = 30° from x.", "The electrons' refractive index at low frequency is 4.936 for light polarised across c and 4.281 along it. Miller's ratio, the powder's d over the cube of the mean susceptibility of 21.4, is 0.016 pm/V. The run bounds its own numerical error at 1.11 pm/V in an entry of d.", "Spin–orbit coupling, which this response leaves out, closes the crystal's calculated gap, and if it closes the real one these values don't hold."]}, "run_times": {"this_property": ["r²SCAN DFPT Raman tensors and χ⁽²⁾ with their ground state (10 atoms, 49 k-points, 392-point k-mesh for the density and further k-points of its own for the field's response): 40 min on 16 vCPUs (AMD EPYC)."]}}